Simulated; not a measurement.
{"film": "amorphous In–Ga–Zn oxide (In:Ga:Zn = 4:1:1)", "defect": "an oxygen vacancy", "method": "Plane-wave PAW DFT in VASP 6.6.1, with the potentials In_d, Ga_d_GW, Zn, O and H, at 450 eV, in a periodic amorphous cell of about 72 metal atoms, made self-consistent at the one k-point (¼, ¼, ¼). Each run begins with a rough one in PBEsol, which in a charged cell gives a BRMIX warning, as it starts from neutral atoms. Every run is a single point at a structure that r²SCAN relaxed in our DFT code, in a cell that a learned potential had quenched. A defect's structure is a minimum from a search about one site. It needn't be the lowest there, nor its charge the stable one. The cell has one defect for about 100 O, and a uniform background cancels any charge. Its O are matched to the perfect film's by the least movement, which also names any vacant site, and a distance from the defect is from the nearest of that site and its H. r²SCAN and LAK are meta-GGAs, and HSE06 is a screened hybrid. A shift is a core electron's binding energy, as XPS sees it, less its element's mean in the perfect cell. An initial-state shift has no hole, and is that of the depth of r²SCAN's 1s level, for the metals too. A shift with the hole comes from the cost in total energy of taking an electron from one atom's O 1s, In 3d, Ga 2p or Zn 2p shell and out of the cell, while the valence electrons relax, without spin, and the atoms and the other core electrons are held. That cost less the 1s level's depth is set against its mean over eight O, or two atoms of that metal, drawn at random from the perfect cell, and the difference is added to the initial-state shift. A defect's cell is aligned with the perfect one on the levels of the half of the atoms that lie furthest from the defect. The atoms described are any hydroxyl's O, the nearest metal to any H on metal and, where electrons are trapped, the nearby metal or pair of metals whose spheres gain most s electrons in r²SCAN. Beside an H, those must also match the metals that hold the electrons in our DFT code. If that leaves no O or no metal, the most changed one is added, which is that within 4 Å whose 1s level the defect moves most, up or down. In, Ga and Zn count as bonded to O within 2.65, 2.35 and 2.5 Å, and to H within 2.45, 2.2 and 2.25, and H to O within 1.3.", "film's_making": "The film is modelled by 7 cubic, periodic and stoichiometric cells of 174 atoms, with no surface and no hydrogen of their own. A learned potential cooled each from a melt, at 10 K/ps from 1,900 to 700 K, at no pressure. 1 more of this film's cells was dropped for beginning to crystallise. r²SCAN relaxed the cells to zero pressure, though a cube keeps a shear stress of about 1 GPa, and aged them: it put a vacancy (neutral, and +2) or a proton at each O, or a hydride beside each metal atom, relaxed, undid that and relaxed again, and kept any form that was over 0.04 eV lower with no O–O or metal–metal bond. A wider search can still find lower ones. A sputtered or ALD film isn't made so, and its structure may differ.", "known_errors": "An initial-state shift can have the wrong sign beside a defect: in our first 450 or so defects, r²SCAN's hole added 0.4 to 1.0 eV at a hydroxyl, and took 0.3 to 1.0 eV from a metal with trapped electrons, 0.2 ± 0.1 from a hydride's metal and 0.1 ± 0.2 from an O beside a vacancy. Beside a charged defect that was alone, with no free carriers, the shifts would be roughly 0.2 eV higher for each positive charge and lower for each negative one, which can be 100% of them, and that isn't added. The few drawn atoms leave the zero of the shifts with a hole unsure by about 0.04 eV, or 8% of a shift of 0.5 eV. In five defects' cells, a cutoff of 600 eV or four k-points moved r²SCAN's shifts by at most 0.01 eV, or 2% of their mean size. Between gases, such shifts were within about 5% of those of PySCF with all electrons, though each metal had only two or three gases. No larger cell was tried, and no second code has repeated a film.", "lab_check": "Against hydroxyls' measured O 1s shifts in eight crystalline hydroxides and oxyhydroxides, r²SCAN's were 14% (0.16 eV) off on average, mostly too small, which passes our bar of 25%. LAK's and HSE06's were 12% off. In amorphous InGaZnO₄, ZnGa₂O₄ and ZnAl₂O₄, seven separations of O 1s from a metal's line, less the same in that metal's own oxide, were 92% (0.23 eV) off in r²SCAN, which misses that bar, though the sources themselves scatter by 0.1 to 0.3 eV. The shifts of metal–metal bonds in GaSe and InSe had the right sign and were 33% too small, but are too few for a test. No shift at a vacancy or a hydride was checked.", "series": "XPS shifts: oxygen vacancies in amorphous In–Ga–Zn oxide (In:Ga:Zn = 4:1:1)", "cell": {"name": "cell 3, site 84", "atoms_with_no_defect": "In48 Ga12 Zn12 O102", "side_Å": 13.18, "film's_density_g/cm³": 6.37}, "charge": "+2", "metals_about_the_vacant_site_in_the_perfect_film": "In3Ga", "atoms_within_4_Å_of_the_defect_or_described_below,_by_their_numbers_in_this_cell,_xyz_in_Å": "the vacant site: 0.00 0.00 0.00; In 10: -1.44 0.73 1.46; Ga 58: -1.51 -0.91 -1.39; O 105: -0.01 -1.96 -1.15; O 110: 0.64 0.95 2.06; In 16: 0.22 2.09 -1.20; O 146: -0.94 0.57 -2.27; O 74: -2.62 -0.30 -0.01; In 22: 2.44 0.34 1.02; O 93: 2.00 -1.64 0.82; O 103: 2.17 1.67 -0.55; O 152: -1.35 2.47 0.11; Zn 66: 1.88 -1.99 -1.31; O 80: -0.91 -1.10 2.70; In 46: 0.40 -2.48 1.82; Ga 57: -0.96 -3.63 -1.14; O 139: -2.42 -2.51 -1.87", "about_this_form": ["The film doesn't go back once this defect is undone, so its changes include a lasting rearrangement."], "atoms": [{"line": "O 1s of atom 146", "is": "the most changed O within 4 Å", "neighbours_(and_how_many_O_each_metal_has)": "Ga at 1.81 Å (4 O), In at 2.18 Å (6 O), In at 2.20 Å (5 O)", "from_the_defect_Å": 2.52, "in_the_perfect_film": "Ga at 1.83 Å (5 O), In at 2.09 Å (6 O), In at 2.18 Å (5 O)", "moved_from_there_Å": 0.21, "initial-state_shift_in_r²SCAN_eV": 0.19, "of_which_the_change_from_the_perfect_film_eV": 0.67, "shift_with_the_hole_eV": {"r²SCAN": 0.28, "LAK": 0.32, "HSE06": 0.3}}, {"line": "In 3d of atom 10", "is": "the most changed metal within 4 Å", "neighbours": "O at 2.11, 2.15, 2.17, 2.21 and 2.27 Å; nearest metal Ga at 3.29 Å", "from_the_defect_Å": 2.17, "in_the_perfect_film": "O at 2.11, 2.14, 2.23, 2.25, 2.30 and 2.34 Å; nearest metal Ga at 3.10 Å", "moved_from_there_Å": 0.09, "initial-state_shift_in_r²SCAN_eV": 0.9, "of_which_the_change_from_the_perfect_film_eV": 0.52, "shift_with_the_hole_eV": {"r²SCAN": 0.69, "LAK": 0.75, "HSE06": 0.76}}], "other_atoms_within_4_Å": {"columns": "the atom (and its neighbours), its distance from the defect in Å, its initial-state shift in r²SCAN, and the change in that from the perfect film, in eV", "rows": ["Ga 58 (4 O, was 5 O) 2.25 0.46 0.47", "O 105 (Ga2Zn) 2.28 0.42 0.50", "O 110 (In3, was In3Zn) 2.36 0.40 -0.02", "In 16 (5 O) 2.42 0.46 0.51", "O 74 (InGaZn2) 2.64 0.88 0.66", "In 22 (5 O, was 6 O) 2.67 0.09 -0.10", "O 93 (In3Zn) 2.72 0.62 0.06", "O 103 (In3) 2.79 0.22 0.40", "O 152 (In4) 2.82 0.45 0.42", "Zn 66 (4 O) 3.04 0.35 0.18", "O 80 (In4) 3.05 0.60 -0.02", "In 46 (4 O) 3.10 0.48 0.03", "Ga 57 (5 O) 3.93 0.52 0.26", "O 139 (In2Ga2) 3.95 0.70 0.35"]}, "initial-state_shifts_in_r²SCAN_of_the_cell's_101_O": {"mean_change_from_the_perfect_film_of_the_9_within_4_Å_eV": 0.33, "greatest_eV": {"here": 0.9, "at_the_same_sites_in_the_perfect_film": 0.9}, "number_over_+0.8_eV": {"here": 4, "at_the_same_sites_in_the_perfect_film": 2}}, "rough_addition_to_the_shifts_beside_the_defect_if_it_were_alone,_with_no_background_or_free_carriers,_as_a_point_charge_in_the_film's_calculated_static_permittivity_eV": 0.36, "mean_seconds_for_one_hole_on_16_vCPUs,_with_the_last_two_starting_from_r²SCAN's_orbitals": {"the start in PBEsol": 296, "r²SCAN": 477, "LAK": 662, "HSE06": 2879}, "run_times": ["r²SCAN ground state, with core levels and field gradients, in VASP, 2 runs (173 to 174 atoms): 561 to 816 s each on 16 vCPUs (AMD EPYC).", "single points with a core hole in r²SCAN, then LAK, then HSE06, in VASP, 2 runs (173 atoms): 4,274 to 4,359 s each on 16 vCPUs (AMD EPYC).", "LAK ground state, with core levels and field gradients, in VASP (173 atoms): 916 s on 16 vCPUs (AMD EPYC).", "HSE06 ground state, with core levels and field gradients, in VASP (173 atoms): 2,570 s on 16 vCPUs (Intel Xeon)."]}